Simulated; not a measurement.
{"formula": "TiF3", "space_group": "C2/c", "property": "relaxed structure and formation energy", "method": {"name": "r²SCAN+U (U = 1.4 eV on Ti)", "program": "dft", "known_error": "On oxides and halides with a U in our tests, it missed measured formation enthalpies by 0.03 eV per atom and volumes by 1% on average. Its competing phases and elements may have used any of our builds. Put on one zero, their energies agreed within 0.13 meV per atom in nine of ten, but about one magnetic run in fifty ended in another state."}, "notes": ["The hull is built from a list of measured and predicted phases of these elements, in the same method. Most of those were relaxed by a learned potential and then loosely by DFT, which in a few left the potential's cell as it was.", "The energies of the metals with a U, and of O₂, F₂ and Cl₂, each have a shift that is fitted to measured formation enthalpies.", "In our tests on fluorides of Cr and Co, the method favoured the metal's higher valence by about 0.2 eV per metal atom, which bears on the energy above the hull.", "A label such as F1 counts that element's sites, in the structure's order.", "The formation energy is relative to Ti's fitted energy and F₂'s fitted energy.", "In our tests on five chlorides and bromides, the gap in r²SCAN with a U was up to 1.5 eV too narrow. We have tested no fluoride, whose gap may be several eV too narrow.", "r²SCAN+U can choose the wrong magnetic order, or give one to a crystal that really has none.", "A U can give moments to a compound with one d electron that really has none, as it does the metal SrVO₃, and VO₂, whose ions really pair.", "With a U, an order of the d orbitals can distort a crystal far more than it really does."], "caution": "Some of these results are doubtful; see the notes after them.", "values": {"formation_energy_eV_per_atom": -3.683, "energy_above_hull_meV_per_atom": 0, "band_gap_eV": 1.46, "gap_is_direct": false, "least_direct_gap_eV": 1.5, "density_g_per_cm3": 3.15, "volume_Å3_per_atom": 13.82, "magnetic_order": "ferromagnetic", "kind_of_order_is_decided_in_this_method": true, "net_moment_μB_per_formula_unit": 1.0, "dimensions_of_bonding": 3, "is_polar": false, "nearest_neighbours_Å": {"Ti–F": 1.93}, "neighbours": {"Ti": "6 F (2 at 1.93, 2 at 1.98 and 2 at 2.02 Å) [TiF₆ octahedron]", "F1": "2 Ti at 1.98 Å (148° apart)", "F2": "2 Ti at 1.93 and 2.02 Å (150° apart)"}, "shortest_distances_of_other_pairs_Å": {"Ti–Ti": 3.81}, "lowest_mixture_of_other_formulas": [{"formula": "TiF4", "space_group": "Pnma", "share_of_atoms": 0.625, "formation_energy_eV_per_atom": -3.579, "structure_is_from": "the Materials Project"}, {"formula": "TiF2", "space_group": "Fm-3m", "share_of_atoms": 0.375, "formation_energy_eV_per_atom": -3.371, "structure_is_from": "the Materials Project"}], "energy_above_that_mixture_meV_per_atom": -182}, "measured": ["Measured at an unlisted temperature, in space group R-3c: a = 5.434 Å and c = 13.642 Å (Hoppe and Becker, Zeitschrift für anorganische und allgemeine Chemie 568, 126, 1989; COD 1540115). The relaxed volume is 4.9% smaller. The relaxed crystal is less symmetric than the measured one: its cell's shape differs by strains of up to 4.0%, and its atoms are displaced by up to 0.24 Å.", "Measured on TiF3 (R-3c): density 2.98 g/cm³.", "Measured on TiF3 (hexagonal, R-3c): density 2.98 g/cm³ (298 K).", "Measured on TiF3 (R-3c): formation enthalpy -1435 kJ/mol, or -3.718 eV/atom (298 K).", "Measured on TiF3 (R-3c): formation enthalpy -1435 kJ/mol (298 K).", "Measured on TiF3 (R-3c): volume 14.53 Å³/atom (diffraction)."], "structure": {"cell": {"a": 8.957, "b": 5.312, "c": 5.487, "beta": 122.1}, "sites": [["Ti", "4c", 0.25, 0.25, 0], ["F", "4e", 0, 0.6457, 0.25], ["F", "8f", 0.2007, 0.051, 0.2444]], "relaxed_in": "r²SCAN+U (U = 1.4 eV on Ti)", "before_relaxation": {"source": "a measured one from the Crystallography Open Database", "space_group": "R-3c", "cell": {"a": 5.434, "c": 13.642}, "sites": [["Ti", "6b", 0, 0, 0], ["F", "18e", 0.4397, 0, 0.25]]}}, "notes_on_the_results": {"notes": ["DFT reaches this structure both by itself and after a learned potential has taken the relaxation's first steps. No distortion of lower symmetry was looked for, except any that an order of spins or orbitals brings, so the crystal may be unstable against one.", "The crystal's relaxation began in space group R-3c with 8 atoms in the primitive cell, and didn't keep that symmetry.", "Through its 6 F, Ti shares corners with 6 Ti (Ti–F–Ti 148 to 150°).", "Another structure of this formula, one from the Materials Project in space group Cmmm, lies 19 meV per atom above the crystal.", "Occupations of the d shells' natural orbitals, out of 1 for each spin, with U = 1.4 eV on Ti: Ti, majority 0.98, 0.19, 0.16, 0.11, 0.09 and minority 0.17, 0.15, 0.09, 0.08, 0.06.", "The electrons with a U may settle in several states, and this is the lowest that a search found in this cell. The orbitals with a U have less symmetry than the starting structure, and the atoms were free to follow.", "The band gap is indirect, from a point near k = (0.41, 0, −0.62) to the zone-boundary point k = (1, 0, 0). Both edges of the gap belong to the majority spin. The least direct gap within one spin lies at the zone-boundary point k = (1, 0, 0). Here k is in the reciprocal axes of the conventional cell."]}, "run_times": {"relaxation_and_ground_state": ["r²SCAN+U single point (8 atoms, 108 k-points, spin-polarised): 9 s on 4 vCPUs (AMD EPYC).", "r²SCAN+U search for the lowest filling of the orbitals, 5 runs (8 atoms, 3×3×3 k-mesh, spin-polarised, light settings): 12 to 59 s each on 4 vCPUs (AMD EPYC), summing to 3.1 min.", "r²SCAN+U single point, 24 runs: from 6 s (8 atoms, 100 k-points, light settings) to 20 s (8 atoms, 100 k-points, spin-polarised) on 4 vCPUs (AMD EPYC), summing to 4.8 min.", "r²SCAN+U single point, 2 runs (32 atoms, spin-polarised, light settings): 13 s (24 k-points) and 13 s (30 k-points) on 16 vCPUs (AMD EPYC).", "r²SCAN+U relaxation, 4 runs (8 atoms, spin-polarised): from 15 s (48 k-points, 8 steps) to 84 s (108 k-points, 24 steps) on 4 vCPUs (AMD EPYC), summing to 2.4 min.", "r²SCAN+U relaxation, 5 runs (spin-polarised): from 18 s (8 atoms, 7×7×7 k-mesh, 2 steps) to 52 s (32 atoms, 98 k-points, 3 steps) on 16 vCPUs (AMD EPYC), summing to 3.0 min.", "r²SCAN+U single point with band energies, 2 runs (8 atoms, 392 k-points, spin-polarised): 12 s (bands at 22 k-points) and 14 s (bands at 262 k-points) on 16 vCPUs (AMD EPYC).", "Together these used 1.7 vCPU-hours."]}}